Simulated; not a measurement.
{"formula": "AlN", "space_group": "Fm-3m", "property": "surface energy and band edges", "of": {"face": "(2 1 0)", "termination": "AlN, with AlN at 0.90 Å beneath it as cut"}, "method": {"name": "r²SCAN on a slab, with HSE06 for the band edges that are marked so", "program": "dft", "known_error": "In our tests on ten faces, ionisation energies were on average 0.4 eV off in HSE06 and 0.8 in r²SCAN, and up to 1.1 and 1.7 too low (MgO), and seven faces' affinities 0.3 and 0.4 eV off on average, and up to 0.9 and 1.2; the surface energy is untested."}, "notes": ["The band edges are the crystal's own, and leave out the face's states in the gap.", "The cut breaks 32.9 Al–N (2.02 Å) bonds per nm², for the two new faces together.", "The slab is bare and stoichiometric. A learned potential (PET-OMat) chose its cut and starting positions, from which r²SCAN relaxed it, with its middle held. A reconstruction may have been missed.", "The remaining notes are on the crystal's structure and ground state.", "A real form can lie above another if it is made at high pressure or temperature. DFT can also misrank two forms, as r²SCAN puts rutile above anatase, and hcp Co above bcc.", "The gap in r²SCAN is typically 20 to 30% too narrow, by our tests."], "caution": "The crystal's structure or ground state is in some doubt; see the notes after the results.", "values": {"surface_energy_J_per_m2": 2.46, "ionisation_energy_eV": 5.21, "electron_affinity_eV": -0.31, "ionisation_energy_hse06_eV": 5.62, "electron_affinity_hse06_eV": -0.46, "gap_at_face_eV": 3.04, "empty_surface_states_below_conduction_bottom_eV": 2.48, "tensile_surface_stress_averaged_over_directions_N_per_m": 2.3, "outer_atoms_move_out_from_slab_middle_A": {"Al": -0.08, "N": 0.04}}, "measured": ["Measured on AlN (P63mc): electron affinity 1.9 eV.", "Measured on AlN (phase not stated): electron affinity 1.9 eV (clean surface, approximate).", "Measured on AlN (P63mc): ionisation energy 9.5 eV (air-exposed epitaxial film, unchanged after sputter and anneal, synchrotron ARUPS)."], "structure": {"cell": {"a": 4.038}, "sites": [["Al", "4a", 0, 0, 0], ["N", "4b", 0.5, 0.5, 0.5]], "relaxed_in": "r²SCAN", "starting_structure": "a calculated one from the Materials Project", "slab": {"atoms": 42, "thickness_A": 19.0, "surface_cell": {"a": 4.04, "b": 4.95, "gamma": 114.1}}}, "ground_state": {"method": "r²SCAN", "program": "dft", "energy_above_hull_meV_per_atom": 169, "magnetic_order": "none"}, "notes_on_the_results": {"notes": ["The remaining notes are on the crystal's structure and ground state.", "The crystal lies 169 meV per atom above another structure of this formula, a measured one (COD 9008860) in space group P6_3mc."]}, "run_times": {"this_property": ["The learned potential PET-OMat, first guess at the structure, which DFT may not use (2 atoms): 6 s on 4 vCPUs (AMD EPYC).", "The learned potential PET-OMat, screening and relaxations of candidate slabs, 3 runs (at most 128 atoms): from 27 s (1 face) to 43 s (7 faces) on 16 vCPUs, summing to 1.7 min.", "r²SCAN relaxation in a fixed cell, 3 runs (cell with vacuum): from 6 s (16 atoms, 36 k-points, 4 steps) to 14 s (22 atoms, 24 k-points, 4 steps) on 4 vCPUs, summing to 31 s.", "r²SCAN relaxation in a fixed cell, 5 runs (cell with vacuum): from 9 s (30 atoms, 16 k-points, 5 steps) to 15 s (60 atoms, 12 k-points, 4 steps) on 16 vCPUs (AMD EPYC), summing to 56 s.", "r²SCAN single point, 13 runs: from 2 s (2 atoms, 768 k-points) to 18 s (30 atoms, 40 k-points, cell with vacuum) on 4 vCPUs, summing to 1.9 min.", "r²SCAN single point, 3 runs (cell with vacuum): from 13 s (42 atoms, 25 k-points) to 14 s (60 atoms, 20 k-points) on 16 vCPUs (AMD EPYC), summing to 40 s.", "r²SCAN single point with band energies, 4 runs (cell with vacuum): from 9 s (22 atoms, 64 k-points, bands at 38 k-points) to 31 s (60 atoms, 20 k-points, bands at 33 k-points) on 16 vCPUs (AMD EPYC), summing to 81 s.", "r²SCAN single point with band energies, 2 runs (2 atoms, bands at 1 k-point): 4 s (7×7×7 k-mesh) and 4 s (432 k-points) on 4 vCPUs (AMD EPYC).", "HSE06 single point with band energies (2 atoms, 7×7×7 k-mesh, bands at 1 k-point): 3 s on 16 vCPUs (AMD EPYC).", "HSE06 single point, 4 runs (cell with vacuum): from 12 s (16 atoms, 25 k-points) to 1.9 min (44 atoms, 9 k-points) on 16 vCPUs (AMD EPYC), summing to 3.4 min.", "Together these used 2.3 vCPU-hours.", "These runs were for 4 cuts of its faces together."]}}